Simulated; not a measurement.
{"property": "capture of carriers at a defect's level", "host": "wurtzite GaN", "formula": "GaN", "space_group": "P6_3mc", "defect": "As on a site of N next to an interstitial F", "symbol": "As_N–F_i", "level": "(+2/+1)", "method": "Every value is calculated by DFT, and not measured, in our plane-wave PAW DFT code. Each is under its method's name: the screened hybrid HSE06; DD-r²SCAN, which is r²SCAN with a share of 1/ε∞ = 0.184 of unscreened exact exchange; the middle-range hybrid HISS; or plain r²SCAN, whose gap is too narrow. The cell has 156 sites, on r²SCAN's lattice, with one mean-value k-point and smooth cutoffs centred on 510 eV (HSE06 and HISS) and 570 eV (DD-r²SCAN and r²SCAN). Each charge's start came from a search of many sites, shapes and spins in r²SCAN and HSE06, on an earlier build. HSE06 relaxed those starts. To find two states that a downhill path joins, one charge's structure is then given the other charge and relaxed. Each method relaxed both states at those spins, and followed each along the line through the minima, with closed shells kept unpolarised. Lower electronic states were searched for at both minima's structures, and not at the other points. The points take a looser SCF tolerance than the default, which moved a test's energy by under 0.2 meV. Where the carrier leaves its orbital on the defect, the difference of the two curves is extended as a straight line. Levels have Kumagai and Oba's correction (Phys. Rev. B 89, 195205), and count from that method's own band edges. The ions beyond the cell are added, as a second vibration that a point charge displaces, to the relaxation energies, Huang–Rhys factors, light, barriers and cross-sections. Cross-sections follow Alkauskas, Yan and Van de Walle (Phys. Rev. B 90, 075202), on each method's anharmonic curves. All take HSE06's electron–phonon coupling with the bands within 26 meV of the edge, uncorrected for the cell's charge, and a point charge's Sommerfeld factor at HSE06's harmonic mean mass. That analysis is by our own code. There is no spin–orbit coupling, dispersion term, vibrational entropy or narrowing of the gap by vibrations.", "lab_check": {"result": "This kind missed most of the marks that were set before it was compared with measurements. Only its levels passed. The figures are HSE06's, mostly for Si, Ge and GaN, and no gate oxide or silicon nitride was checked.", "levels": "Passed in HSE06 and DD-r²SCAN, and missed in the other two. 55 of 57 were found, and missed by 0.13 eV on average (10% of the gap), and by up to 0.67. DD-r²SCAN's missed by 0.13, HISS's by 0.18 and r²SCAN's by 0.28. Differences within a host missed by 0.14 eV, which is 90% of their mean size, though those over 0.2 eV had the right sign in 93% of pairs. The only three in oxides (Ga₂O₃ and ZnO) were all about 0.4 eV too shallow (34 to 71% of their depth). HSE06's gaps of GaN and AlN are 8% too narrow, and the other hybrids' 5 to 16% too wide. Oxides' gaps may be further off.", "relaxation_energies": "Missed. 20 were too large by 0.17 eV on average (53% of the measured mean), as an offset and not a factor, and the other hybrids' were larger still. In GaN about 0.07 eV of that comes from how the measured ones are defined. Changes within a host were good to 28%, and those over 0.1 eV had the right sign in 96% of pairs. Ten phonon energies were 37% too low, largely as they leave out the ions beyond the cell.", "light": "Missed. All 16 energies were too low, by 0.45 eV on average (17%; DD-r²SCAN's missed by 12% and HISS's by 11%) and by up to 1.3 in ZnO, though changes over 0.2 eV within a host all had the right sign. Ten widths in GaN were within 11% on average, but their order was unreliable.", "cross_sections": "Missed badly. 30 of 44 got a value. The 16 that release under three times their relaxation energy were off by a median factor of 10, and by up to 10⁵. The other 14 were off by a median factor of about 6,000, and by up to 10¹⁰ or more, nearly all too low, as were all 7 at attractive centres.", "barriers": "Missed. The cross-sections' own had a value for only 11, which missed by 0.02 eV on average, or as much as their size. Of the 16 classical barriers on the curves, 8 were under 0.1 eV, and the rest were 0.12 to 2.3 eV. So a high barrier or a small cross-section here doesn't show that the real capture is slow."}, "known_error": "A random sample, of 69 levels of 25 defects, was repeated in HSE06 in a cell about twice as large, at one k-point. In gaps over 2 eV the levels moved by 0.3% of the gap on average, the relaxation energies by 1.5% of their mean and the barriers by 5% of theirs. In narrower gaps those were 1.3%, 7% and 27%, the last mostly in a few cases. Cross-sections typically moved under twofold, but at worst by over 10⁵ (in Ge). By the later, fuller set of those repeats, about one in nine distances between the minima, and one in seven Huang–Rhys factors, moved by 10% or more. Searching 26 crossings in all coordinates changed their barriers by about 20% of their mean, and lowered 5 by over 0.1 eV. In a small cell, VASP's HSE06 repeated 172 sums of the two relaxation energies to 0.3% of their mean in the wider gaps, and to 0.5% in the narrower. In one more it ended in another electronic state, and was 55% higher. A barrier that rests on an extended curve is rough. Searching 61 defects again, with three times the random moves, found a lower state at 7 of their 183 stable charges (4%).", "definitions": "Q is the mass-weighted distance along the straight line from the higher charge's minimum (x = 0) to the lower's (x = 1). A charge's relaxation energy is its energy at the other's structure above its own minimum. Its phonon energy is from the cell's curvature along Q about that minimum, and its Huang–Rhys factor counts the phonons in its relaxation. A barrier on the curves is the least classical energy at which the two states meet, with the carrier at its band's edge. Tunnelling or a crossing off the line can make a real activation energy far lower, and a repulsive centre's field adds to it. Marcus's is (released − λ)²/4λ, for the mean relaxation energy λ, where the two are within twofold. A capture is inverted if it releases more than the final charge's relaxation energy. Light's energies are vertical ones, between the level and that band's edge. They're given where they lie in the gap and both charges keep the carrier on the defect, and don't show that it glows. A width is at half height, for a Gaussian. It takes one vibration along the line for all those in the cell, and so is narrower than they would give wherever soft and stiff ones both take part. A cross-section is for direct capture by many phonons alone, into one final structure, and is the coefficient over √(3kT/m), with the density-of-states mass. It leaves out capture through excited or hydrogen-like states, other vibrations, Auger capture and light, so a real one can be far larger. The carrier is taken to be in its band, though many oxides trap holes by themselves. A host's atom between the sites, with an empty site beside it, has sometimes just swung aside by about 1 Å, with its bonds whole. A small v is a vacancy.", "notes_with_values_in_HSE06_unless_they_name_another_method": ["Some of these results are doubtful; see the notes after them."], "band_gap_eV": {"HSE06": 3.21, "DD-r²SCAN": 3.69, "HISS": 4.06, "r²SCAN": 2.36}, "level_above_valence_band_eV": {"HSE06": 0.23, "DD-r²SCAN": 0.43, "HISS": 0.49, "r²SCAN": -0.22}, "distance_between_the_minima_u½Å": {"HSE06": 2.11, "DD-r²SCAN": 2.06, "HISS": 2.11, "r²SCAN": 1.84}, "longest_move_of_an_atom_Å": {"HSE06": 0.14, "DD-r²SCAN": 0.13, "HISS": 0.14, "r²SCAN": 0.12}, "part_of_each_relaxation_energy_from_ions_beyond_the_cell_eV": 0.14, "states": [{"charge": 2, "net_spin_μB": 1, "structure_in_HSE06": "One F lies between the sites, with 3 Ga at 1.87 to 2.18 Å and 2 N at 2.21 to 2.43 Å. A 4-fold site of N is empty, 1.26 Å from the N, 3.08 Å from the As and 1.02 Å from the F.", "relaxation_is_a_rough_one_from_an_extended_curve_in": "r²SCAN", "relaxation_energy_eV": {"HSE06": 0.55, "DD-r²SCAN": 0.57, "HISS": 0.64, "r²SCAN": 0.45}, "phonon_energy_meV": {"HSE06": 28, "DD-r²SCAN": 29, "HISS": 31, "r²SCAN": 28}, "Huang_Rhys_factor": {"HSE06": 16.0, "DD-r²SCAN": 16.0, "HISS": 18.0, "r²SCAN": 13.0}}, {"charge": 1, "net_spin_μB": 0, "structure_in_HSE06": "One N lies between the sites, with 3 Ga at 1.85 to 2.08 Å, 1 As at 1.92 Å and 1 F at 2.19 Å. One As lies on a 4-fold site of N, with 1 N at 1.92 Å and 4 Ga at 2.27 to 2.43 Å. One F lies between the sites, with 3 Ga at 1.87 to 2.17 Å and 2 N at 2.19 to 2.38 Å. A 4-fold site of N is empty, 1.16 Å from the N, 3.06 Å from the As and 1.11 Å from the F.", "relaxation_energy_eV": {"HSE06": 0.65, "DD-r²SCAN": 0.66, "HISS": 0.73, "r²SCAN": 0.54}, "phonon_energy_meV": {"HSE06": 31, "DD-r²SCAN": 32, "HISS": 34, "r²SCAN": 32}, "Huang_Rhys_factor": {"HSE06": 18.0, "DD-r²SCAN": 18.0, "HISS": 19.0, "r²SCAN": 14.0}}], "electron_capture": {"reaction": "As_N–F_i(+2) + e⁻ → As_N–F_i(+1)", "centre": "attractive", "energy_released_eV": {"HSE06": 2.98, "DD-r²SCAN": 3.26, "HISS": 3.57, "r²SCAN": 2.58}, "barrier_on_the_curves_eV": {"HISS": "over 2.5"}, "Marcus's_barrier_eV": {"HSE06": 2.36, "DD-r²SCAN": "over 2.5", "HISS": "over 2.5", "r²SCAN": 2.18}, "emitted_light_eV": {"HSE06": 2.33, "DD-r²SCAN": 2.6, "HISS": 2.85, "r²SCAN": 2.04}, "its_width_at_0_K_eV": {"HSE06": 0.4, "DD-r²SCAN": 0.41, "HISS": 0.43, "r²SCAN": 0.39}, "doubts_on_the_cross_section": "In HSE06 the capture releases over three times its relaxation energy, where one vibration gives far too little, and other routes usually take over. An attractive centre often captures much faster through its hydrogen-like states.", "direct_multiphonon_cross_section_at_300_K_cm²": {"HSE06": "under 1e-24", "DD-r²SCAN": "under 1e-24", "HISS": "under 1e-24", "r²SCAN": "under 1e-24"}, "in_HSE06": {"coupling_eV_per_u½Å": 0.0064, "coupling_taken_at": "As_N–F_i(+1)", "Sommerfeld_factor_at_300_K": 15.0}}, "hole_capture": {"reaction": "As_N–F_i(+1) + h⁺ → As_N–F_i(+2)", "centre": "repulsive", "energy_released_eV": {"HSE06": 0.23, "DD-r²SCAN": 0.43, "HISS": 0.49, "r²SCAN": -0.22}, "barrier_on_the_curves_eV": {"HSE06": 0.05, "DD-r²SCAN": 0.01, "HISS": 0.01}, "Marcus's_barrier_eV": {"HSE06": 0.06, "DD-r²SCAN": 0.01, "HISS": 0.01, "r²SCAN": 0.26}, "absorbed_light_that_frees_the_carrier_eV": {"HSE06": 0.88, "DD-r²SCAN": 1.09, "HISS": 1.21, "r²SCAN": 0.33}, "direct_multiphonon_cross_section_at_300_K_cm²": {"HSE06": 3.5e-18, "DD-r²SCAN": 1.9e-17, "HISS": 1.9e-17, "r²SCAN": 1.8e-22}, "its_range_among_the_hybrids_in_decades": 0.7, "in_HSE06": {"coupling_eV_per_u½Å": 0.018, "coupling_taken_at": "As_N–F_i(+2)", "Sommerfeld_factor_at_300_K": 0.0056, "coefficient_at_300_K_cm³_per_s": 3.5e-11, "cross_section_cm²": {"150 K": 4.6e-19, "450 K": 8.9e-18}, "its_activation_energy_near_300_K_eV": 0.07}}, "agreement_between_methods": {"the_level_lies": {"in the gap's lower half": "HSE06, DD-r²SCAN and HISS", "outside the gap": "r²SCAN"}, "the_lower_barrier_on_the_curves_is": {"the hole's": "HSE06, DD-r²SCAN, HISS and r²SCAN"}, "the_electron's_capture_is": {"inverted": "HSE06, DD-r²SCAN, HISS and r²SCAN"}, "the_hole's_capture_is": {"not inverted": "HSE06, DD-r²SCAN, HISS and r²SCAN"}, "range_of_λ_among_the_hybrids_as_percent_of_its_mean": 13}, "atoms_in_HSE06": {"orbital_that_takes_the_carrier": "By Löwdin's projections at x = 0.5 and one k-point, which can make like atoms differ, it has 36% on As1 (mostly p), 12% on N3 (mostly p), 8% on N1 (mostly p) and 6% on Ga6 (mostly p), and 7% on the half of the atoms that is furthest from the defect.", "bonds_and_near_distances_that_change_most_Å_from_+2_to_+1": ["Ga6–As1 2.388 → 2.281", "Ga7–As1 2.496 → 2.409", "Ga1–As1 2.512 → 2.430", "N1–As1 1.839 → 1.918", "Ga3–N1 2.150 → 2.079", "Ga8–N3 1.991 → 1.930"], "columns": "atom | place at x = 0, in Å from the defect's middle | move to x = 1, in Å | moments at x = 0 and 1, in μB | Bader charges likewise", "nearest_atoms": ["As1 | -2.24 -0.06 -0.06 | 0.01 0.08 0.03 | 0.35 0.00 | -0.05 -0.39", "F1 | 1.81 -0.04 -0.03 | 0.08 -0.06 -0.04 | 0.00 0.00 | -0.83 -0.83", "N1 | -0.40 -0.08 -0.04 | 0.09 0.04 0.02 | 0.10 0.00 | -1.47 -1.47", "Ga1 | -0.54 1.46 0.99 | -0.04 0.00 0.03 | 0.05 0.00 | 1.57 1.54", "Ga2 | 2.81 1.26 0.86 | -0.01 -0.01 -0.01 | 0.00 0.00 | 1.73 1.73", "Ga3 | 0.70 0.18 -1.87 | -0.03 0.00 0.03 | 0.01 0.00 | 1.77 1.76", "Ga4 | 0.66 -1.72 0.75 | 0.00 0.03 -0.01 | 0.00 0.00 | 1.76 1.76", "Ga6 | -2.40 0.24 -2.42 | -0.01 -0.06 0.13 | 0.07 0.00 | 1.56 1.53", "N2 | 4.22 0.21 0.14 | 0.02 0.00 0.00 | 0.00 0.00 | -1.66 -1.66", "Ga7 | -4.14 1.27 0.85 | 0.07 -0.01 0.03 | 0.04 0.00 | 1.56 1.54", "N3 | -2.38 -1.69 -2.52 | 0.00 -0.04 -0.08 | 0.13 0.00 | -1.62 -1.68", "Ga8 | -2.36 -1.70 -4.51 | 0.00 -0.01 -0.01 | 0.01 0.00 | 1.69 1.69"]}, "curves_in_HSE06": {"columns": "x | Q in u½Å | the cell's energy in eV above its own minimum, of As_N–F_i(+2) | of As_N–F_i(+1). Brackets mark a point that the curve leaves out, as one charge's electrons are changing their state there or before it, and a dash one that wasn't obtained.", "points": ["-2.44 | -5.15 | 2.604 | 5.523", "-1.80 | -3.79 | 1.402 | 3.735", "-1.18 | -2.49 | 0.602 | 2.311", "-0.57 | -1.21 | 0.142 | 1.226", "0.00 | 0.00 | 0.000 | 0.502", "0.25 | 0.53 | 0.026 | 0.284", "0.50 | 1.05 | 0.105 | 0.127", "0.75 | 1.58 | 0.235 | 0.032", "1.00 | 2.11 | 0.411 | 0.000", "1.52 | 3.21 | (0.827) | 0.143", "2.07 | 4.36 | – | 0.605", "2.62 | 5.52 | – | 1.404", "3.19 | 6.73 | – | 2.603"]}, "host_crystal": {"primitive_cell_Å": ["3.1839 0.0000 0.0000", "-1.5920 2.7574 0.0000", "0.0000 0.0000 5.1846"], "supercell_matrix": [[3, -1, 1], [-2, -3, 2], [1, -2, -2]], "nearest_image_Å": 12.6, "means_over_directions_in_r²SCAN": {"optical_permittivity": 5.43, "static_permittivity": 9.95, "mean_longitudinal_optical_phonon_meV": 91}, "masses_of_one_band_and_valley_in_HSE06": {"electron": {"density_of_states": 0.2, "harmonic_mean": 0.2}, "hole": {"density_of_states": 1.4, "harmonic_mean": 0.51}}}, "notes_on_the_results": {"notes_with_values_in_HSE06_unless_they_name_another_method": ["This As_N–F_i(+2) lies 0.26 eV above the lowest that was found at that charge, and so is metastable. The level between the two charges' lowest states is at 0.50 eV from the valence band's edge.", "As_N–F_i(+2) is never the lowest charge (a negative U), by at least 0.28 eV: +3 and +1 are equal at 0.78 eV from the valence band's edge.", "In r²SCAN the level lies outside the gap, so one of the two charges would give up its carrier to a band."]}, "run_times": ["HSE06 relaxation and search for lower electronic states in our DFT code, 4 runs (157 atoms): 24 to 38 s each on one H100.", "HSE06 in our DFT code: both charges' relaxations, the points of both curves, and the searches for lower electronic states (157 atoms): 205 s on one H100.", "HSE06 relaxation of the perfect supercell, and band edges in the primitive cell, in our DFT code (156 atoms): 16 s on one H200.", "HSE06 electron–phonon couplings with the band edges in our DFT code (157 atoms): 146 s on one H100.", "DD-r²SCAN in our DFT code: both charges' relaxations, the points of both curves, and the searches for lower electronic states (157 atoms): 244 s on one H100.", "DD-r²SCAN relaxation of the perfect supercell, and band edges in the primitive cell, in our DFT code (156 atoms): 23 s on one H200.", "HISS in our DFT code: both charges' relaxations, the points of both curves, and the searches for lower electronic states (157 atoms): 243 s on one H100.", "HISS relaxation of the perfect supercell, and band edges in the primitive cell, in our DFT code (156 atoms): 27 s on one H200.", "r²SCAN in our DFT code: both charges' relaxations, the points of both curves, and the searches for lower electronic states (157 atoms): 1,244 s on 32 vCPUs (Intel Xeon Platinum 8488C).", "r²SCAN relaxation of the perfect supercell, and band edges in the primitive cell, in our DFT code (156 atoms): 24 s on 32 vCPUs (AMD EPYC)."]}